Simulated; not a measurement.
{"formula": "Ca3SnBi4", "space_group": "Pmn2_1", "property": "relaxed structure and formation energy", "method": {"name": "r²SCAN+rVV10", "program": "dft"}, "notes": ["A learned potential took the relaxation's first steps, and DFT finished it. No distortion of lower symmetry was looked for, except any that an order of spins or orbitals brings, so the crystal may be unstable against one.", "The hull is built from a list of measured and predicted phases of these elements, in the same method. Most of those were relaxed by a learned potential and then loosely by DFT, which in a few left the potential's cell as it was.", "Without spin–orbit coupling, which lowers free atoms of Tl, Pb, Bi and Po, the cohesive energy is too high.", "The states at the Fermi level are averaged over about 0.1 eV.", "A label such as Ca1 counts that element's sites, in the structure's order.", "The formation energy is relative to fcc Ca, grey Sn and rhombohedral Bi.", "Our list of phases has no other structure of this formula, so none was compared."], "structure": {"cell": {"a": 10.98, "b": 6.673, "c": 6.609}, "sites": [["Ca", "2a", 0, 0.0253, 0], ["Ca", "4b", 0.2411, 0.6374, 0.2467], ["Sn", "2a", 0, 0.9671, 0.4829], ["Bi", "2a", 0, 0.4188, 0.4765], ["Bi", "2a", 0, 0.5147, 0.9863], ["Bi", "4b", 0.231, 0.8738, 0.7207]], "relaxed_in": "r²SCAN+rVV10", "before_relaxation": {"source": "a calculated one from the Alexandria database", "space_group": "Pmn2_1", "cell": {"a": 11.15, "b": 6.735, "c": 6.636}, "sites": [["Ca", "2a", 0, 0.0296, 0], ["Ca", "4b", 0.2398, 0.638, 0.2513], ["Sn", "2a", 0, 0.9589, 0.4876], ["Bi", "2a", 0, 0.4194, 0.4864], ["Bi", "2a", 0, 0.5188, 0.9861], ["Bi", "4b", 0.2358, 0.8739, 0.7335]]}}, "values": {"formation_energy_eV_per_atom": -0.653, "energy_above_hull_meV_per_atom": 56, "cohesive_energy_eV_per_atom": 3.19, "band_gap_eV": 0.0, "states_at_fermi_level_per_eV_per_atom": 0.35, "unenhanced_sommerfeld_coefficient_mJ_per_K2_per_mol_of_atoms": 0.83, "density_g_per_cm3": 7.37, "volume_Å3_per_atom": 30.27, "magnetic_order": "none", "formation_energy_with_spin_orbit_eV_per_atom": -0.658, "band_gap_with_spin_orbit_eV": 0.0, "states_at_fermi_level_with_spin_orbit_per_eV_per_atom": 0.36, "dimensions_of_bonding": 3, "is_polar": true, "nearest_neighbours_Å": {"Sn–Bi": 3.01, "Ca–Sn": 3.22, "Ca–Bi": 3.26}, "neighbours": {"Ca1": "2 Sn at 3.22 and 3.44 Å, 6 Bi at 3.27 to 3.41 Å and 4 Ca (2 at 3.99 and 2 at 4.05 Å)", "Ca2": "8 Bi at 3.26 to 3.82 Å, 1 Sn at 3.78 Å and 4 Ca (2 at 3.78, 1 at 3.99 and 1 at 4.05 Å) [1 more Sn at 4.25 Å]", "Sn": "6 Bi (3 at 3.01 to 3.05 and 3 at 3.58 to 3.66 Å) and 4 Ca (1 at 3.22, 1 at 3.44 and 2 at 3.78 Å) [2 more Ca at 4.25 Å]", "Bi1": "2 Sn at 3.01 and 3.66 Å, 2 Bi at 3.30 and 3.43 Å and 4 Ca at 3.38 Å", "Bi2": "6 Ca (2 at 3.26, 1 at 3.27 and 3 at 3.41 Å) and 2 Bi at 3.30 and 3.43 Å", "Bi3": "2 Sn at 3.05 and 3.58 Å, 6 Ca at 3.28 to 3.82 Å and 2 Bi at 3.73 Å"}, "lowest_mixture_of_other_formulas": [{"formula": "CaBi2", "space_group": "Cmcm", "share_of_atoms": 0.438, "formation_energy_eV_per_atom": -0.641, "structure_is_from": "the Materials Project"}, {"formula": "Ca11Bi10", "space_group": "I4/mmm", "share_of_atoms": 0.438, "formation_energy_eV_per_atom": -0.98, "structure_is_from": "the Materials Project"}, {"formula": "Sn", "share_of_atoms": 0.125}], "energy_above_that_mixture_meV_per_atom": 56}, "notes_on_the_results": {"notes": ["The values with spin–orbit coupling rest on a further run, with no atom moved. All the others leave it out. The coupling's change in the states at the Fermi level is only rough, above all near a band's edge, since its tetrahedra aren't corrected for the bands' curvature.", "No lower state came from starting with parallel or opposed spins."], "on_the_method": {"known_error": "On compounds with a large volume per atom in our tests, it missed measured formation enthalpies by 0.06 eV per atom and volumes by 1.7% on average. Its competing phases and elements may have used any of our builds. Put on one zero, their energies agreed within 0.13 meV per atom in nine of ten, but about one magnetic run in fifty ended in another state."}}, "run_times": {"relaxation_and_ground_state": ["The learned potential PET-MAD, first guess at the structure, which DFT may not use (16 atoms): 9 s on 4 vCPUs (Intel Xeon).", "r²SCAN+rVV10 single point, 2 runs (16 atoms): 38 s (64 k-points, light settings) and 55 s (18 k-points, spin-polarised) on 4 vCPUs (Intel Xeon).", "r²SCAN+rVV10 single point, 8 runs: from 13 s (16 atoms, 64 k-points, spin-polarised, light settings) to 44 s (16 atoms, 192 k-points) on 16 vCPUs, summing to 4.4 min.", "r²SCAN+rVV10 relaxation (16 atoms, 90 k-points, 8 steps): 52 s on 16 vCPUs (Intel Xeon).", "r²SCAN+rVV10 single point with band energies (16 atoms, 90 k-points, bands at 108 k-points): 43 s on 16 vCPUs (Intel Xeon).", "r²SCAN+rVV10 single point with density of states (16 atoms, 54 k-points, 432-point k-mesh for the density of states): 38 s on 16 vCPUs (Intel Xeon).", "r²SCAN+rVV10+SOC single point with density of states (16 atoms, 54 k-points, 432-point k-mesh for the density of states): 2.5 min on 16 vCPUs (Intel Xeon).", "Together these used 2.6 vCPU-hours."]}}